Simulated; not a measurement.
{"formula": "Sr4CoFeO8", "space_group": "Cmmm", "property": "band gap and magnetic moments under pressure", "method": {"name": "r²SCAN+U (U = 2.3 eV on Co and 2.5 eV on Fe), from cells of slightly less and more volume with the shape and atoms relaxed, at 0 K", "program": "dft", "known_error": "In our tests of r²SCAN on nine mostly stiff crystals without moments, the gap's dE/d ln V was on average 1.0 eV from the measured one and its dE/dP 7 meV per GPa, though a soft crystal's error per GPa can be many times that, and those tests say nothing of a magnet's slopes."}, "notes": ["The remaining notes are on the crystal's structure and ground state.", "In our tests on oxides, the gap in r²SCAN with a U missed measured ones by 0.5 eV on average, and was about as often too wide as too narrow.", "r²SCAN+U can choose the wrong magnetic order, or give one to a crystal that really has none."], "caution": "Some of these results are doubtful; see the notes after them.", "values": {"gap_slope_with_pressure_meV_per_GPa": 5.3, "gap_slope_with_log_volume_eV": -0.63, "least_direct_gap_slope_with_log_volume_eV": -1.94, "log_moment_slope_with_log_volume": 0.2, "hydrostatic_bulk_modulus_GPa": 121}, "structure": {"cell": {"a": 5.471, "b": 12.305, "c": 5.47}, "sites": [["Sr", "4i", 0, 0.3587, 0], ["Sr", "4j", 0, 0.1412, 0.5], ["Co", "2a", 0, 0, 0], ["Fe", "2c", 0.5, 0, 0.5], ["O", "4i", 0, 0.1548, 0], ["O", "4j", 0, 0.343, 0.5], ["O", "8o", 0.2583, 0, 0.2583]], "relaxed_in": "r²SCAN+U (U = 2.3 eV on Co and 2.5 eV on Fe)", "starting_structure": "a guess, made by putting other elements into another crystal's structure, and relaxing or resizing it with learned potentials"}, "ground_state": {"method": "r²SCAN+U", "program": "dft", "energy_above_hull_meV_per_atom": 0, "band_gap_eV": 0.47, "magnetic_order": "ferromagnetic", "kind_of_order_is_decided_in_this_method": false}, "notes_on_the_results": {"notes": ["With 2% less and more volume (steps of 0.02 in ln V), and the shape and atoms relaxed, in the same magnetic order, the pressure changes by +2.54 and −2.29 GPa, which is a bulk modulus of 121 GPa. Each 1% of volume changes a by 0.37%, b by 0.27% and c by 0.36%.", "The r²SCAN+U gap changes by +13 meV when squeezed and by −12 meV when stretched, so dE/d ln V is −0.63 eV and dE/dP is 5.3 meV per GPa.", "The least direct gap changes by +40 meV when squeezed and by −38 meV when stretched, so its dE/d ln V is −1.94 eV and its dE/dP is 16.1 meV per GPa.", "The integral of the spin density's size, which is 0.54 μB per atom, changes by −0.41% when squeezed and by +0.41% when stretched, so d ln m/d ln V is 0.20. The net moment doesn't change.", "A slope of under 1 eV in the volume is within the method's error, so even its sign is unsure.", "The remaining notes are on the crystal's structure and ground state.", "The magnetic order is undecided, since the lowest states are too close to rank with confidence.", "The gap depends on the order: in r²SCAN+U and on the same k-points, another state, with opposed spins and no net moment, has a gap that is 0.31 eV wider."]}, "run_times": {"this_property": ["r²SCAN+U relaxation in a fixed cell, 6 runs (14 atoms, 200 k-points, spin-polarised): from 11 s (3 steps) to 25 s (4 steps) on 16 vCPUs (AMD EPYC), summing to 1.9 min.", "r²SCAN+U single point with band energies, 3 runs (14 atoms, 200 k-points, bands at 47 k-points, spin-polarised): 8 to 14 s each on 16 vCPUs (AMD EPYC), summing to 36 s.", "Together these used 40 vCPU-minutes."]}}